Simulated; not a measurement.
{"formula": "MnCl2", "space_group": "R-3m", "property": "relaxed structure and ground state", "method": {"name": "BLYP", "program": "dft", "in_general": "The crystal is relaxed with density functional theory in a plane-wave PAW code, using BLYP, a GGA functional, with spin. DFT starts from a learned potential's guess (PET-MAD or PET-OMat) where that lies near the starting structure, and from the starting structure too where the guess goes far. A few collinear magnetic orders are tried wherever a moment survives, and the relaxation keeps the starting symmetry unless such an order lowers it. All this is at 0 K, for perfectly ordered crystals, without zero-point energy, spin–orbit coupling, a Hubbard U or long-range dispersion forces."}, "caution": "Some of these results are doubtful; see the notes after them.", "structure": {"cell": {"a": 3.786, "c": 31.288}, "sites": [["Mn", "3a", 0, 0, 0], ["Cl", "6c", 0, 0, 0.289]], "relaxed_in": "BLYP", "starting_structure": "a calculated one from the Alexandria database", "before_relaxation": {"space_group": "R-3m", "cell": {"a": 3.71, "c": 19.604}, "sites": [["Mn", "3a", 0, 0, 0], ["Cl", "6c", 0, 0, 0.263]]}}, "values": {"volume_Å3_per_atom": 43.15, "density_g_per_cm3": 1.61, "formation_energy_eV_per_atom": -1.177, "band_gap_eV": 2.15, "least_direct_gap_eV": 2.15, "magnetic_order": "antiferromagnetic", "net_spin_moment_μB_per_formula_unit": 0.0, "largest_atomic_spin_moment_μB": 4.38}, "notes_on_the_results": {"notes": ["Relaxed MnCl₂: space group R-3m, 3 atoms in the primitive cell, 43.15 Å³ per atom, 1.61 g/cm³", "Neighbours: Mn has 6 Cl at 2.59 Å [MnCl₆ octahedron, angles 86 to 94°]. Cl has 3 Mn at 2.59 Å. The shortest Mn–Mn distance is 3.79 Å.", "The strongest bonds, judged by their lengths, form layers, and the shortest contact between those is Cl–Cl at 7.96 Å.", "DFT ends in this structure from a learned potential's guess, which lay near the starting structure.", "Formation energy: −1.177 eV per atom, from α-Mn (space group I-43m, taken as ferrimagnetic, unlike the real metal) and Cl₂ molecules.", "Magnetism: antiferromagnetic, with no net moment. Spins are opposed in 2/3 of the Mn–Mn pairs at 3.79 Å. The moments within atomic spheres, whose radii are about 0.4 of each atom's shortest bond and so grow with it, are Mn ±4.38, Cl ±0.04 μB.", "This is the lowest state found from nine collinear starts. On the structure relaxed from parallel spins, rougher runs with fewer k-points give the states these energies in meV per Mn, by the share of Mn–Mn pairs that are opposed: this order (2/3 at 3.80 Å, 1/3 at 6.58 Å and 2/3 at 10.65 Å), −15.0; 2/3 at 3.80 Å, 2/3 at 6.58 Å and 1/3 at 10.65 Å, −13.7; 2/3 at 3.80 Å, 2/3 at 6.58 Å and 2/3 at 10.65 Å, −13.7; none at 3.80 Å, none at 6.58 Å and all at 10.65 Å, 0.0; parallel, 0. With each relaxed and with the full k-points, this state lies 15.5 meV per Mn below parallel spins.", "By our own fit to the orders' energies, the Mn–Mn pairs at 3.80 Å favour opposed spins, yet this order has 1/3 of them parallel. So a non-collinear order, which this search leaves out, may be lower.", "This order shifts atoms by up to 0.01 Å, which is averaged out in the structure above.", "Band gap (BLYP): 2.15 eV, direct. That is in the zone of the magnetic cell, which is 4 times as large as the crystal's primitive cell and folds its bands."], "on_the_method": {"caveats": ["By our own fit to the orders' energies, the Mn–Mn pairs at 3.80 Å favour opposed spins, yet this order has 1/3 of them parallel. So a non-collinear order, which this search leaves out, may be lower.", "Its layers, chains or molecules are all but unbound in this functional, so its volume probably depends on where the relaxation stopped."]}}, "run_times": {"this_calculation": ["The learned potential PET-OMat, first guess at the structure, which DFT may not use (3 atoms): 12 s on 4 vCPUs (AMD EPYC).", "BLYP single point, 12 runs (spin-polarised): from 2 s (3 atoms, 108 k-points) to 19 s (12 atoms, 32 k-points, light settings) on 4 vCPUs, summing to 81 s.", "BLYP relaxation, unconverged (3 atoms, 108 k-points, spin-polarised, 31 steps): 2.0 min on 4 vCPUs (Intel Xeon).", "BLYP relaxation, 3 runs (3 atoms, spin-polarised): from 4 s (100 k-points, 2 steps) to 30 s (512 k-points, 3 steps) on 4 vCPUs, summing to 53 s.", "BLYP relaxation, 2 runs (spin-polarised): 15 s (6 atoms, 256 k-points, 6 steps) and 47 s (12 atoms, 128 k-points, 5 steps) on 16 vCPUs.", "BLYP single point with band energies, 2 runs (12 atoms, 128 k-points, spin-polarised): 16 s (bands at 62 k-points) and 18 s (bands at 36 k-points) on 16 vCPUs.", "Together these used 43 vCPU-minutes."]}}